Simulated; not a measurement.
{"formula": "YPdGa", "space_group": "P-6m2", "property": "optical response and colour of a metal", "method": {"name": "r²SCAN", "program": "dft", "known_error": "In our tests on 21 metals, its reflectance near 633 nm missed the measured one by 4 percentage points in the median, but by 19 to 28 in copper, TiN and AuAl₂, and in an earlier test by 38 in VN."}, "notes": ["The spectrum is that of independent particles, without local fields or spin–orbit coupling. The free electrons' damping isn't calculated, but taken as 0.1 eV. The transitions between bands are smeared by 0.1 eV, and their lifetimes, which would smooth peaks and dips, are left out.", "A reflectance is a flat surface's at normal incidence, and the colour is that of its mirror reflection in daylight. They and ε are means over polarisations. The film is free-standing and has that mean ε, and the sunlight is AM1.5G. The sphere is far smaller than the wavelength, and a value for a range is a mean over photon energy. The dip is the lowest clear local minimum from 390 to 750 nm, and its place is only rough.", "The lowest plasmon is taken as the first energy at which ε₁ rises through zero with an ε₂ under 2, or under 5 if that zero is sharp. The strongest peak of energy loss can lie far higher. Over 8 eV ε₁ often grazes zero, so the plasmon can be many eV wide, and another zero could have counted. Its energy hasn't been tested against measurement."], "caution": "The crystal's structure or ground state is in some doubt; see the notes after the results.", "structure": {"cell": {"a": 4.408, "c": 3.599}, "sites": [["Y", "1a", 0, 0, 0], ["Pd", "1d", "1/3", "2/3", 0.5], ["Ga", "1f", "2/3", "1/3", 0.5]], "relaxed_in": "r²SCAN", "starting_structure": "a calculated one from the Alexandria database"}, "values": {"unscreened_plasma_energy_of_free_electrons_eV": 5.23, "least_unscreened_plasma_energy_over_polarisations_eV": 4.95, "polarisation_of_plasmon_and_onset": "none, as they are those of the mean ε", "lowest_plasmon_eV": 12.92, "interband_onset_eV": null, "reflectance_percent": {"450 nm": 45, "550 nm": 64, "633 nm": 65, "650 nm": 65}, "permittivity_at_633_nm": {"ε1": -10, "ε2": 14}, "dip_in_reflectance": {"wavelength_nm": 400, "reflectance_percent": 28}, "interband_ε2": {"0.5 eV": 55, "0.75 eV": 42, "1 eV": 34, "1.25 eV": 26, "1.5 eV": 18, "2 eV": 13, "3 eV": 4.7, "5 eV": 7.5}, "plasmonic_quality_−ε1/ε2_at_633_nm": 0.76, "colour_CIELAB": {"L*": 84, "a*": -6, "b*": 17, "C*": 18}, "sunlight_absorbed_by_an_opaque_piece_percent": 35, "daylight_through_a_10_nm_film_percent": 38, "width_of_hyperbolic_range_eV": 0.0, "absorption_of_a_small_sphere_in_water_um2_per_um3": {"400 to 700 nm": 33, "700 to 1350 nm": 4.6}, "mean_interband_ε2_from_800_to_2500_nm": 34}, "ground_state": {"method": "r²SCAN", "program": "dft", "energy_above_hull_meV_per_atom": 41, "magnetic_order": "none"}, "notes_on_the_results": {"notes": ["The free electrons' plasma energy is 5.23 eV (5.4 across c and 4.9 along c). The mean ε₁ first rises through zero at 2.98 eV, but with an ε₂ of 4.7 that is too damped to count as a plasmon. With such a loss a zero counts only if its width is under a fifth of its energy, and this one's width is 0.96 eV. The lowest zero that is sharp, or has little loss, is the plasmon at 12.92 eV.", "Up to 8 eV, the mean ε₂ of the transitions between bands has local peaks of 56 at 0.5 eV and 7.9 at 4.2 eV. It is already over 1 at 0.3 eV, the lowest energy that is looked at, so no onset is given. A clear window, in which it stays under 1 just above the plasmon, is looked for only where the plasmon lies under 5 eV.", "At 633 nm, by axis, ε is −7.1 + 11i across c and −17 + 20i along c. Depending on the polarisation, it reflects 61% across c and 73% along c, a contrast of 12 points.", "Between 0.5 and 5 eV, a small sphere of it in water absorbs with its most prominent peak at 2.72 eV, where its cross-section for each volume is 61 μm² per μm³ and ε is −2.6 + 4.3i for the polarisation that absorbs most. The sphere's plasmon needs ε₁ near −3.5 and a small ε₂.", "From 3.94 eV to 5.39 eV, ε₁ is negative for one polarisation and positive for another, and that is the widest of several such stretches. But to count as hyperbolic it has to be larger in size than ε₂ in both, and no such range is 0.05 eV wide. Within that stretch it comes nearest at 4.76 eV, where ε is 2.0 + 7.7i across c and −1.7 + 5.4i along c.", "The remaining notes are on the crystal's structure and ground state.", "The crystal lies 41 meV per atom above another structure of this formula, one from the Materials Project in space group Pnma."]}, "run_times": {"this_property": ["r²SCAN single point with independent-particle optics (3 atoms, 1,200 k-points, 51 bands, k·p interpolation between the k-points): 36 s on 4 vCPUs (AMD EPYC)."]}}